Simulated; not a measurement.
{"formula": "Mn5Fe", "space_group": "Cmmm", "property": "relaxed structure and formation energy", "method": {"name": "r²SCAN", "program": "dft", "known_error": "On magnetic metals in our tests, it missed measured formation enthalpies by 0.08 eV per atom and volumes by 2% on average. Its competing phases and elements may have used any of our builds. Put on one zero, their energies agreed within 0.13 meV per atom in nine of ten, but about one magnetic run in fifty ended in another state."}, "notes": ["The hull is built from a list of measured and predicted phases of these elements, in the same method. Most of those were relaxed by a learned potential and then loosely by DFT, which in a few left the potential's cell as it was.", "In our tests the cohesive energies of 22 transition metals missed by 0.4 eV per atom on average, and a compound carries its elements' errors in proportion.", "The states at the Fermi level are averaged over about 0.1 eV.", "A label such as Mn1 counts that element's sites, in the structure's order.", "The formation energy is relative to antiferromagnetic δ-Mn (lower in r²SCAN than its usual form) and ferromagnetic bcc Fe.", "Our list of phases has no other structure of this formula, so none was compared.", "r²SCAN puts the magnetic metals Cr, Fe and Co too low in energy beside many of their compounds, so one that has been made can seem unstable, most of all where that element is among its competing phases. In our tests, the formation energies of CoSb, Co₂P, Zr₂Co, HfCo₂, FeGe, FeSi and Cr₃Si lay about 0.1 to 0.2 eV per atom above measured ones, but those of Pt's alloys with Cr or Fe (CrPt₃, FePt, FePt₃ and Fe₃Pt) lay about as far below.", "r²SCAN can give a metal moments that are too large, or that the real one lacks, and can choose the wrong order.", "r²SCAN's large moments on Mn made several metals' volumes over 5% too large in our tests."], "caution": "Some of these results are doubtful; see the notes after them.", "values": {"formation_energy_eV_per_atom": 0.035, "energy_above_hull_meV_per_atom": 35, "cohesive_energy_eV_per_atom": 3.43, "band_gap_eV": 0.0, "states_at_fermi_level_per_eV_per_atom": 0.5, "unenhanced_sommerfeld_coefficient_mJ_per_K2_per_mol_of_atoms": 1.19, "density_g_per_cm3": 6.77, "volume_Å3_per_atom": 13.51, "magnetic_order": "antiferromagnetic", "kind_of_order_is_decided_in_this_method": true, "net_moment_μB_per_formula_unit": 0.0, "dimensions_of_bonding": 3, "is_polar": false, "nearest_neighbours_Å": {"Mn–Fe": 2.54, "Mn–Mn": 2.55}, "neighbours": {"Mn1": "8 Mn (4 at 2.55 and 4 at 2.87 Å) and 4 Fe at 2.64 Å", "Mn2": "10 Mn at 2.55 to 2.95 Å and 2 Fe at 2.88 Å", "Mn3": "2 Fe at 2.54 Å and 10 Mn (6 at 2.64, 2 at 2.87 and 2 at 2.95 Å)", "Fe": "12 Mn (4 at 2.54, 4 at 2.64 and 4 at 2.88 Å)"}, "shortest_distances_of_other_pairs_Å": {"Fe–Fe": 3.21}, "lowest_mixture_of_other_formulas": [{"formula": "Mn", "share_of_atoms": 0.833}, {"formula": "Fe", "share_of_atoms": 0.167}], "energy_above_that_mixture_meV_per_atom": 35}, "structure": {"cell": {"a": 3.213, "b": 12.061, "c": 4.183}, "sites": [["Mn", "2a", 0, 0, 0], ["Mn", "4i", 0, 0.3357, 0], ["Mn", "4j", 0, 0.1633, 0.5], ["Fe", "2c", 0.5, 0, 0.5]], "relaxed_in": "r²SCAN", "before_relaxation": {"source": "a calculated one from the Alexandria database", "space_group": "Amm2", "cell": {"a": 3.986, "b": 2.479, "c": 12.909}, "sites": [["Mn", "2a", 0, 0, 0], ["Mn", "2a", 0, 0, 0.3323], ["Mn", "2a", 0, 0, 0.6659], ["Mn", "2b", 0.5, 0, 0.1113], ["Mn", "2b", 0.5, 0, 0.4425], ["Fe", "2b", 0.5, 0, 0.7777]]}}, "notes_on_the_results": {"notes": ["A learned potential took the first steps in at least one of the crystal's relaxations, and DFT finished the one that gave this structure. The crystal may be unstable against a distortion of lower symmetry.", "The relaxed crystal is far from the starting structure.", "The starting structure has space group Amm2 with 6 atoms in the primitive cell.", "In its magnetic order, a distortion shifts atoms by up to 0.04 Å, which is averaged out in the structure that is given.", "The search for the ground state also went on from the structure and moments of another calculation of this crystal, which had ended lower than its usual starts, and whose times aren't counted here. That calculation began from its own structure, in space group Cmmm, which may have been a measured one."]}, "run_times": {"relaxation_and_ground_state": ["The learned potential PET-OMat, first guess at the structure, which DFT may not use (6 atoms): 9 s on 4 vCPUs (AMD EPYC).", "r²SCAN single point, 4 runs (6 atoms, spin-polarised): from 47 s (360 k-points, light settings) to 4.0 min (480 k-points, light settings) on 4 vCPUs, summing to 7.6 min.", "r²SCAN single point (12 atoms, 240 k-points, spin-polarised, light settings): 6.2 min on 16 vCPUs (Intel Xeon).", "r²SCAN relaxation, 7 runs (spin-polarised): from 8 s (6 atoms, 450 k-points, 4 steps) to 56 s (12 atoms, 240 k-points, 13 steps) on 16 vCPUs (AMD EPYC), summing to 3.4 min.", "r²SCAN single point, 53 runs (spin-polarised): from 10 s (6 atoms, 450 k-points, light settings) to 42 s (6 atoms, 1,080 k-points) on 4 vCPUs (AMD EPYC), summing to 17 min.", "r²SCAN single point, 13 runs (12 atoms, spin-polarised): from 5 s (180 k-points, light settings) to 24 s (540 k-points) on 16 vCPUs, summing to 2.4 min.", "r²SCAN single point, 18 runs (spin-polarised): from 16 s (6 atoms, 450 k-points, light settings) to 96 s (12 atoms, 240 k-points, light settings) on 4 vCPUs (Intel Xeon), summing to 14 min.", "r²SCAN relaxation, 7 runs (12 atoms, spin-polarised): from 51 s (225 k-points, 2 steps) to 3.6 min (225 k-points, 12 steps) on 4 vCPUs (Intel Xeon), summing to 15 min.", "r²SCAN single point with band energies (12 atoms, 576 k-points, bands at 218 k-points, spin-polarised): 2.8 min on 4 vCPUs (Intel Xeon).", "Together these used 6.9 vCPU-hours."]}}